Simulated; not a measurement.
{"material": "TiSi₂ on AlGaSb₂(001)", "family": "semiconductors under one contact", "design": {"semiconductor": "AlGaSb2", "face": "(001)", "contact": "TiSi2"}, "name": "TiSi₂ on AlGaSb₂(001)", "semiconductor": "AlGaSb2", "semiconductor_face": "(001)", "contact": "TiSi2", "contact_structure": "C54", "contact_space_group": "Fddd", "spin": "none, so any magnetic order is left out", "terminating_element": null, "segregated_element": null, "method": "Periodic cells of alternating semiconductor and contact, each with two interfaces and its own orientation of the contact, which takes the strain. The learned potential PET-MAD chose each cell's endings and arrangement. Our DFT code then relaxed all but the semiconductor's middle in r²SCAN (PAW, 480 eV). A barrier joins r²SCAN's Fermi level to the bulk's HSE06 band edges through the electrostatic potential in that middle, with spin–orbit coupling in the valence edge. It and the interface energy are means of the cell's two interfaces. The interface energy is against the bulk semiconductor and the strained contact, whose strain energy is the learned potential's, at the chemical potentials given, which are in the middle of any range that is left free, and against the pure element for any added atoms. That with no reservoir has each cell at the potentials that favour it least, of those that the two crystals allow with the difference between the two mixed elements held as given. A relaxation has settled once its forces are under 0.12 eV/Å and the next step promises under 0.03 eV, or once they are under 0.35 eV/Å and two steps have gained under 0.03 eV.", "check_against_measurements": {"summary": "The calculated electron barriers were compared with 84 published values, for cleanly laid metals and a few silicides on 16 semiconductors, and their difference between two semiconductors under one contact was 0.42 eV off (root mean square), or 0.38 eV without two partly finished cases. Diamond, SiC, GaN and ZnO were then set aside, as their barriers had been 0.6 to 1.2 eV off in separate checks of changing the contact, and on the other eleven it was 0.30 eV off, against 0.58 eV for predicting none, with barriers that were 0.16 eV too low on average, and nearly 0.4 eV on ZnS, ZnTe and CdTe. The difference between two contacts on one III–V crystal was worse than predicting none, and so was that between two nitrides or other such compounds on Si or Ge. On Ge, counting a later comparison, six of the seven contacts that were calculated under 0.35 eV measure 0.49 to 0.60. The ordered alloys, InAs, GaSb, AlSb, AlP, BP, BAs, BeTe, CdSe, the polar faces of CdS, compound contacts on any of these but Si and Ge, hole barriers, interface energies and the effect of changing the face are unchecked.", "properties": {"electron barrier": {"bar": "missed, with an error in a change of 0.42 eV, against a bar of 0.40 and 1.50 for predicting no change, once two partly finished cases are counted", "least_change_taken_as_resolved": "0.45 eV"}}, "failed": {"a barrier's change between two contacts on one III–V crystal": "an error in a change of 0.22 eV, against a bar of 0.40 and 0.17 for predicting no change", "a barrier's change between two nitrides or other such compounds on Si or Ge": "an error in a change of 0.36 eV, against a bar of 0.40 and 0.26 for predicting no change"}}, "notes": ["every interface is clean and at 0 K; the search lets the outer 3 to 4 Å of each crystal mix, which for a reactive metal can take up most or all of the contact, as that may be only 11 Å thick", "the search is short and can miss the lowest arrangement, and the barriers have no image lowering or band bending", "the k-mesh is shifted to leave out the zone's centre, so states at a band's very edge aren't sampled; a negative barrier means that the Fermi level lies in the band, and its size is rough", "VASP supplied the band edges' small steps from the k-mesh to the true extrema, and the spin–orbit shift", "the two mixed elements' chemical potentials differ as the energies of formation of AlSb and GaSb do, or as nearly as the contact allows", "AlGaSb₂ is an ordered crystal, which stands for the alloy with equal parts", "a parent compound's calculated gap is 0.2 to 0.4 eV too narrow, so this crystal's is probably narrower than the real alloy's"], "caution": "Some of these results are doubtful; see the notes after them.", "electron_barrier_eV": 0.38, "hole_barrier_eV": 0.47, "hse06_band_gap_eV": 0.85, "interface_energy_J_per_m2": 1.22, "interface_energy_with_no_reservoir_J_per_m2": 1.5, "values_are": "means over the cells", "cells_without_a_result": 0, "barrier_standard_error_eV": 0.08, "barrier_standard_error_is": "from the 0.14 eV by which such a contact's cells usually scatter", "chemical_potentials_against_the_elements_eV": {"Al": -0.3, "Ga": -0.23, "Sb": -0.23, "Ti": -0.79, "Si": -0.4}, "cells": [{"contact_face": "(113)", "contact_strains_percent": [4.6, 1.5], "area_angstrom2": 76.0, "formula": "Al16Ga22Sb37Si41Ti24", "electron_barrier_eV": 0.42, "hole_barrier_eV": 0.43, "interface_energy_J_per_m2": 1.24, "rough_electron_barriers_at_the_semiconductors_upper_and_lower_faces_from_the_field_in_its_middle_eV": [0.63, 0.21], "k_mesh": [4, 4, 1], "largest_force_eV_per_angstrom": 0.085, "relaxation_settled": true, "thickest_mixed_layer_angstrom": 0.0, "contact_atoms": 65, "contact_atoms_over_3.6_angstrom_from_the_semiconductors": 37, "structure_from_the_learned_potential": {"lattice_angstrom": [[-8.716, 0.0, 0.0], [-4.358, -8.716, 0.0], [-0.537, -3.617, 41.108]], "species": ["Ti", "Ti", "Ti", "Ti", "Si", "Si", "Si", "Si", "Si", "Si", "Si", "Si", "Ti", "Ti", "Ti", "Ti", "Ga", "Ga", "Ga", "Sb", "Ga", "Ga", "Sb", "Sb", "Sb", "Sb", "Al", "Al", "Al", "Al", "Sb", "Sb", "Sb", "Sb", "Ga", "Ga", "Ga", "Ga", "Sb", "Sb", "Sb", "Sb", "Al", "Al", "Al", "Al", "Sb", "Sb", "Sb", "Sb", "Ga", "Ga", "Ga", "Ga", "Sb", "Sb", "Sb", "Sb", "Al", "Al", "Al", "Al", "Sb", "Sb", "Sb", "Sb", "Ga", "Ga", "Ga", "Ga", "Sb", "Sb", "Sb", "Sb", "Al", "Al", "Al", "Al", "Sb", "Sb", "Sb", "Sb", "Ga", "Ga", "Ga", "Ga", "Sb", "Sb", "Sb", "Sb", "Ga", "Si", "Ti", "Ti", "Ti", "Ti", "Si", "Si", "Si", "Si", "Si", "Si", "Si", "Si", "Ti", "Ti", "Ti", "Ti", "Si", "Si", "Si", "Si", "Si", "Si", "Si", "Si", "Ti", "Ti", "Ti", "Ti", "Si", "Si", "Si", "Si", "Si", "Si", "Si", "Si", "Ti", "Ti", "Ti", "Ti", "Si", "Si", "Si", "Si", "Si", "Si", "Si", "Si"], "cartesian_positions_angstrom": [[-8.484, -5.185, -17.811], [-1.935, -0.804, -17.768], [-10.63, -7.565, -17.256], [-4.134, -3.213, -17.242], [-6.262, -6.812, -17.108], [-8.46, -2.535, -17.03], [-10.738, -4.768, -16.538], [-4.204, -0.464, -16.482], [-12.78, -8.543, -16.341], [-6.364, -4.168, -16.302], [-8.403, -6.711, -15.663], [-2.072, -2.38, -15.649], [-4.238, -5.9, -15.619], [-6.354, -1.597, -15.516], [-6.306, -8.305, -15.076], [-8.643, -4.061, -14.952], [-10.555, -6.28, -14.581], [-8.83, -1.524, -14.427], [-6.516, -5.711, -14.342], [-4.24, -3.321, -14.33], [-4.288, -0.471, -13.956], [-4.032, -7.643, -13.713], [-10.256, -4.292, -12.441], [-6.399, -0.022, -12.319], [-6.534, -8.661, -12.272], [-7.32, -4.321, -12.173], [-10.747, -6.467, -10.821], [-2.074, -2.177, -10.809], [-6.58, -2.173, -10.732], [-6.703, -6.503, -10.72], [-4.351, -6.488, -9.385], [-4.317, -2.246, -9.306], [-8.711, -2.12, -9.15], [-8.752, -6.58, -9.077], [-8.719, -4.338, -7.652], [-4.353, -4.39, -7.713], [-4.363, -0.094, -7.67], [0.002, 0.104, -7.699], [-2.179, -4.358, -6.152], [-6.537, -4.358, -6.152], [-6.537, 0.0, -6.152], [-2.179, 0.0, -6.152], [-10.896, -6.537, -4.608], [-6.537, -6.537, -4.608], [-6.537, -2.179, -4.608], [-2.179, -2.179, -4.608], [-8.716, -6.537, -3.064], [-4.358, -6.537, -3.064], [-4.358, -2.179, -3.064], [-8.716, -2.179, -3.064], [-8.716, -4.358, -1.532], [-4.358, -4.358, -1.532], [-4.358, 0.0, -1.532], [0.0, 0.0, -1.532], [-2.179, -4.358, 0.0], [-6.537, -4.358, 0.0], [-6.537, 0.0, 0.0], [-2.179, 0.0, 0.0], [-10.896, -6.537, 1.544], [-6.537, -6.537, 1.544], [-6.537, -2.179, 1.544], [-2.179, -2.179, 1.544], [-8.716, -6.537, 3.088], [-4.358, -6.537, 3.088], [-4.358, -2.179, 3.088], [-8.716, -2.179, 3.088], [-8.716, -4.358, 4.62], [-4.358, -4.358, 4.62], [-4.358, 0.0, 4.62], [0.0, 0.0, 4.62], [-2.179, -4.358, 6.152], [-6.537, -4.358, 6.152], [-6.537, 0.0, 6.152], [-2.179, 0.0, 6.152], [-10.903, -6.5, 7.675], [-6.546, -6.539, 7.729], [-6.5, -2.221, 7.673], [-2.219, -2.172, 7.708], [-8.699, -2.187, 9.17], [-4.333, -6.5, 9.259], [-8.759, -6.534, 9.259], [-4.38, -2.241, 9.292], [-12.129, -8.721, 10.365], [-5.273, -0.04, 10.49], [-8.793, -4.314, 10.792], [-4.278, -4.401, 10.959], [-6.612, -4.462, 12.462], [-2.097, -4.018, 12.653], [-0.116, -0.195, 12.774], [-8.697, -8.542, 12.976], [-6.844, -2.087, 13.708], [-4.51, -6.597, 13.978], [-2.241, -1.548, 14.148], [-8.779, -5.898, 14.158], [-4.417, -4.034, 14.585], [-11.022, -8.29, 14.689], [-6.674, -7.503, 14.848], [-8.915, -3.2, 14.89], [-4.553, -1.36, 15.327], [-11.074, -5.671, 15.374], [-6.657, -4.984, 15.638], [-8.828, -0.652, 15.694], [-2.361, -3.112, 16.136], [-8.898, -7.435, 16.173], [-6.722, -2.294, 16.383], [-4.528, -6.648, 16.46], [-2.377, -0.375, 16.885], [-8.901, -4.739, 16.91], [-11.074, -8.305, 17.188], [-4.552, -3.951, 17.136], [-8.922, -2.086, 17.713], [-6.755, -6.405, 17.704], [-11.09, -5.708, 17.895], [-4.567, -1.373, 17.888], [-4.58, -8.156, 18.462], [-6.756, -3.775, 18.442], [-2.4, -3.023, 18.696], [-8.929, -7.376, 18.703], [-6.762, -1.084, 19.237], [-4.582, -5.436, 19.237], [-8.952, -4.68, 19.451], [-2.419, -0.314, 19.432], [-11.147, -7.089, 20.0], [-4.616, -2.729, 19.996], [-8.951, -2.063, 20.205], [-6.778, -6.429, 20.213], [-2.434, -4.492, 20.783], [-4.612, -0.128, 20.764], [-4.621, -8.078, 20.975], [-6.79, -3.734, 20.988], [-8.986, -6.141, 21.532], [-2.454, -1.792, 21.492], [-6.796, -1.03, 21.763], [-4.627, -5.377, 21.781], [-9.005, -3.46, 22.28], [-6.838, -7.822, 22.298], [-11.198, -7.102, 22.479], [-4.644, -2.772, 22.49], [-9.001, -0.824, 23.016], [-6.841, -5.199, 23.082]]}, "structure_relaxed_in_r2scan": {"lattice_angstrom": [[-8.716, 0.0, 0.0], [-4.358, -8.716, 0.0], [-0.564, -3.638, 41.15]], "species": ["Ti", "Ti", "Ti", "Ti", "Si", "Si", "Si", "Si", "Si", "Si", "Si", "Si", "Ti", "Ti", "Ti", "Ti", "Ga", "Ga", "Ga", "Sb", "Ga", "Ga", "Sb", "Sb", "Sb", "Sb", "Al", "Al", "Al", "Al", "Sb", "Sb", "Sb", "Sb", "Ga", "Ga", "Ga", "Ga", "Sb", "Sb", "Sb", "Sb", "Al", "Al", "Al", "Al", "Sb", "Sb", "Sb", "Sb", "Ga", "Ga", "Ga", "Ga", "Sb", "Sb", "Sb", "Sb", "Al", "Al", "Al", "Al", "Sb", "Sb", "Sb", "Sb", "Ga", "Ga", "Ga", "Ga", "Sb", "Sb", "Sb", "Sb", "Al", "Al", "Al", "Al", "Sb", "Sb", "Sb", "Sb", "Ga", "Ga", "Ga", "Ga", "Sb", "Sb", "Sb", "Sb", "Ga", "Si", "Ti", "Ti", "Ti", "Ti", "Si", "Si", "Si", "Si", "Si", "Si", "Si", "Si", "Ti", "Ti", "Ti", "Ti", "Si", "Si", "Si", "Si", "Si", "Si", "Si", "Si", "Ti", "Ti", "Ti", "Ti", "Si", "Si", "Si", "Si", "Si", "Si", "Si", "Si", "Ti", "Ti", "Ti", "Ti", "Si", "Si", "Si", "Si", "Si", "Si", "Si", "Si"], "cartesian_positions_angstrom": [[-8.504, -5.152, -17.849], [-1.963, -0.775, -17.764], [-10.67, -7.552, -17.267], [-4.158, -3.192, -17.271], [-6.305, -6.779, -17.12], [-8.481, -2.517, -17.06], [-10.767, -4.749, -16.59], [-4.228, -0.438, -16.444], [-12.819, -8.542, -16.366], [-6.394, -4.145, -16.337], [-8.434, -6.691, -15.708], [-2.092, -2.346, -15.68], [-4.256, -5.853, -15.668], [-6.376, -1.561, -15.56], [-6.316, -8.264, -15.067], [-8.668, -4.065, -14.992], [-10.584, -6.165, -14.624], [-8.845, -1.545, -14.416], [-6.535, -5.68, -14.366], [-4.245, -3.271, -14.377], [-4.288, -0.525, -13.911], [-3.955, -7.639, -13.818], [-10.168, -4.324, -12.375], [-6.405, -0.049, -12.314], [-6.475, -8.688, -12.277], [-7.282, -4.378, -12.129], [-10.738, -6.491, -10.81], [-2.08, -2.198, -10.806], [-6.596, -2.196, -10.731], [-6.654, -6.544, -10.684], [-4.32, -6.496, -9.339], [-4.325, -2.241, -9.304], [-8.718, -2.128, -9.142], [-8.736, -6.596, -9.074], [-8.718, -4.345, -7.654], [-4.35, -4.376, -7.706], [-4.362, -0.097, -7.665], [0.004, 0.084, -7.69], [-2.179, -4.358, -6.152], [-6.537, -4.358, -6.152], [-6.537, 0.0, -6.152], [-2.179, 0.0, -6.152], [-10.896, -6.537, -4.608], [-6.537, -6.537, -4.608], [-6.537, -2.179, -4.608], [-2.179, -2.179, -4.608], [-8.716, -6.537, -3.064], [-4.358, -6.537, -3.064], [-4.358, -2.179, -3.064], [-8.716, -2.179, -3.064], [-8.716, -4.358, -1.532], [-4.358, -4.358, -1.532], [-4.358, 0.0, -1.532], [0.0, 0.0, -1.532], [-2.179, -4.358, 0.0], [-6.537, -4.358, 0.0], [-6.537, 0.0, 0.0], [-2.179, 0.0, 0.0], [-10.896, -6.537, 1.544], [-6.537, -6.537, 1.544], [-6.537, -2.179, 1.544], [-2.179, -2.179, 1.544], [-8.716, -6.537, 3.088], [-4.358, -6.537, 3.088], [-4.358, -2.179, 3.088], [-8.716, -2.179, 3.088], [-8.716, -4.358, 4.62], [-4.358, -4.358, 4.62], [-4.358, 0.0, 4.62], [0.0, 0.0, 4.62], [-2.179, -4.358, 6.152], [-6.537, -4.358, 6.152], [-6.537, 0.0, 6.152], [-2.179, 0.0, 6.152], [-10.886, -6.494, 7.686], [-6.533, -6.535, 7.736], [-6.478, -2.228, 7.677], [-2.181, -2.177, 7.715], [-8.659, -2.208, 9.19], [-4.318, -6.514, 9.266], [-8.737, -6.521, 9.283], [-4.342, -2.234, 9.291], [-12.099, -8.737, 10.381], [-5.24, -0.035, 10.485], [-8.747, -4.328, 10.841], [-4.239, -4.398, 10.934], [-6.489, -4.506, 12.522], [-2.055, -3.984, 12.68], [-0.084, -0.294, 12.789], [-8.722, -8.554, 13.012], [-6.74, -2.099, 13.73], [-4.519, -6.639, 13.926], [-2.275, -1.561, 14.159], [-8.826, -5.915, 14.202], [-4.431, -4.021, 14.592], [-11.046, -8.246, 14.654], [-6.696, -7.454, 14.841], [-8.89, -3.14, 14.902], [-4.55, -1.397, 15.335], [-11.093, -5.664, 15.356], [-6.663, -4.966, 15.606], [-8.823, -0.624, 15.652], [-2.35, -3.099, 16.136], [-8.907, -7.403, 16.186], [-6.724, -2.279, 16.386], [-4.535, -6.62, 16.415], [-2.38, -0.369, 16.861], [-8.92, -4.739, 16.895], [-11.076, -8.303, 17.171], [-4.56, -3.944, 17.145], [-8.942, -2.055, 17.694], [-6.77, -6.405, 17.688], [-11.107, -5.713, 17.902], [-4.57, -1.355, 17.903], [-4.58, -8.134, 18.444], [-6.753, -3.764, 18.436], [-2.418, -3.024, 18.688], [-8.957, -7.371, 18.695], [-6.793, -1.093, 19.219], [-4.612, -5.446, 19.236], [-8.983, -4.681, 19.462], [-2.432, -0.322, 19.437], [-11.174, -7.098, 19.992], [-4.633, -2.731, 20.009], [-8.984, -2.062, 20.201], [-6.809, -6.43, 20.205], [-2.45, -4.49, 20.8], [-4.631, -0.136, 20.766], [-4.65, -8.066, 20.977], [-6.825, -3.719, 20.994], [-9.017, -6.15, 21.543], [-2.489, -1.799, 21.511], [-6.84, -1.03, 21.777], [-4.679, -5.372, 21.789], [-9.047, -3.439, 22.302], [-6.878, -7.817, 22.308], [-11.243, -7.1, 22.482], [-4.688, -2.772, 22.518], [-9.051, -0.826, 23.018], [-6.896, -5.18, 23.095]]}}, {"contact_face": "(100)", "contact_strains_percent": [5.9, 2.3], "area_angstrom2": 38.0, "formula": "Al8Ga8Sb15Si23Ti13", "electron_barrier_eV": 0.33, "hole_barrier_eV": 0.52, "interface_energy_J_per_m2": 1.15, "k_mesh": [4, 4, 1], "largest_force_eV_per_angstrom": 0.091, "relaxation_settled": true, "thickest_mixed_layer_angstrom": 0.3, "contact_atoms": 36, "contact_atoms_over_3.6_angstrom_from_the_semiconductors": 22, "structure_from_the_learned_potential": {"lattice_angstrom": [[4.358, 4.358, 0.0], [-4.358, 4.358, 0.0], [3.036, 0.099, 37.213]], "species": ["Si", "Si", "Ti", "Si", "Si", "Ti", "Si", "Ti", "Sb", "Al", "Al", "Sb", "Sb", "Ga", "Ga", "Sb", "Sb", "Al", "Al", "Sb", "Sb", "Ga", "Ga", "Sb", "Sb", "Al", "Al", "Sb", "Sb", "Ga", "Ga", "Sb", "Sb", "Al", "Al", "Sb", "Sb", "Ti", "Ga", "Ga", "Ti", "Si", "Si", "Ti", "Si", "Si", "Ti", "Si", "Si", "Ti", "Si", "Si", "Si", "Ti", "Si", "Ti", "Si", "Si", "Si", "Ti", "Si", "Ti", "Si", "Si", "Si", "Ti", "Si"], "cartesian_positions_angstrom": [[-3.11, 4.451, -14.551], [2.906, 4.421, -14.55], [-0.088, 4.432, -14.478], [0.461, 6.731, -13.462], [-0.673, 2.159, -13.446], [2.092, 2.252, -13.431], [-1.683, 4.404, -12.32], [4.277, 4.44, -12.131], [1.184, 4.348, -11.864], [-2.108, 2.326, -11.021], [-2.075, 6.398, -10.724], [0.002, 2.089, -9.278], [0.121, 6.642, -9.242], [-0.018, 0.016, -7.643], [0.011, 4.362, -7.743], [2.179, 4.358, -6.152], [-2.179, 4.358, -6.152], [2.179, 2.179, -4.608], [2.179, 6.537, -4.608], [0.0, 6.537, -3.064], [0.0, 2.179, -3.064], [0.0, 0.0, -1.532], [0.0, 4.358, -1.532], [2.179, 4.358, 0.0], [-2.179, 4.358, 0.0], [2.179, 2.179, 1.544], [2.179, 6.537, 1.544], [0.0, 6.537, 3.088], [0.0, 2.179, 3.088], [0.0, 0.0, 4.62], [0.0, 4.358, 4.62], [2.179, 4.358, 6.152], [-2.179, 4.358, 6.152], [2.105, 2.192, 7.685], [2.178, 6.521, 7.701], [-0.021, 6.523, 9.24], [-0.03, 2.295, 9.298], [-1.327, 4.48, 10.9], [-4.113, 4.247, 10.994], [1.316, 4.806, 11.166], [0.695, 2.329, 12.085], [-1.019, 6.593, 12.238], [-1.962, 2.457, 12.243], [2.965, 4.515, 13.227], [-2.807, 4.561, 13.309], [-0.096, 4.477, 13.317], [0.75, 6.709, 14.424], [-0.579, 2.318, 14.478], [2.071, 2.38, 14.483], [-1.422, 4.53, 15.628], [1.594, 4.554, 15.622], [-0.086, 0.148, 15.632], [-2.252, 2.356, 16.795], [0.761, 2.35, 16.798], [-0.592, 6.703, 16.797], [2.934, 4.529, 17.972], [-2.779, 4.531, 17.975], [-0.066, 4.526, 17.973], [2.11, 2.348, 19.152], [0.76, 6.706, 19.142], [-0.598, 2.351, 19.149], [-1.419, 4.531, 20.309], [1.578, 4.508, 20.326], [-0.07, 0.191, 20.319], [-2.263, 2.329, 21.466], [0.757, 2.347, 21.532], [-0.574, 6.731, 21.473]]}, "structure_relaxed_in_r2scan": {"lattice_angstrom": [[4.358, 4.358, 0.0], [-4.358, 4.358, 0.0], [3.041, 0.074, 37.169]], "species": ["Si", "Si", "Ti", "Si", "Si", "Ti", "Si", "Ti", "Sb", "Al", "Al", "Sb", "Sb", "Ga", "Ga", "Sb", "Sb", "Al", "Al", "Sb", "Sb", "Ga", "Ga", "Sb", "Sb", "Al", "Al", "Sb", "Sb", "Ga", "Ga", "Sb", "Sb", "Al", "Al", "Sb", "Sb", "Ti", "Ga", "Ga", "Ti", "Si", "Si", "Ti", "Si", "Si", "Ti", "Si", "Si", "Ti", "Si", "Si", "Si", "Ti", "Si", "Ti", "Si", "Si", "Si", "Ti", "Si", "Ti", "Si", "Si", "Si", "Ti", "Si"], "cartesian_positions_angstrom": [[-3.109, 4.473, -14.572], [2.902, 4.426, -14.551], [-0.105, 4.448, -14.454], [0.426, 6.767, -13.488], [-0.652, 2.163, -13.435], [2.094, 2.249, -13.408], [-1.754, 4.37, -12.369], [4.274, 4.462, -12.109], [1.261, 4.342, -11.855], [-2.086, 2.325, -10.994], [-2.086, 6.359, -10.723], [0.022, 2.092, -9.244], [0.12, 6.632, -9.234], [-0.016, 0.004, -7.627], [0.017, 4.364, -7.731], [2.179, 4.358, -6.152], [-2.179, 4.358, -6.152], [2.179, 2.179, -4.608], [2.179, 6.537, -4.608], [0.0, 6.537, -3.064], [0.0, 2.179, -3.064], [0.0, 0.0, -1.532], [0.0, 4.358, -1.532], [2.179, 4.358, 0.0], [-2.179, 4.358, 0.0], [2.179, 2.179, 1.544], [2.179, 6.537, 1.544], [0.0, 6.537, 3.088], [0.0, 2.179, 3.088], [0.0, 0.0, 4.62], [0.0, 4.358, 4.62], [2.179, 4.358, 6.152], [-2.179, 4.358, 6.152], [2.114, 2.187, 7.7], [2.195, 6.528, 7.712], [-0.003, 6.52, 9.267], [-0.015, 2.396, 9.288], [-1.373, 4.49, 10.862], [-4.169, 4.295, 10.948], [1.272, 4.827, 11.211], [0.671, 2.298, 12.068], [-1.072, 6.586, 12.21], [-1.966, 2.486, 12.247], [2.98, 4.523, 13.231], [-2.815, 4.557, 13.3], [-0.123, 4.434, 13.319], [0.715, 6.694, 14.351], [-0.572, 2.313, 14.484], [2.085, 2.37, 14.477], [-1.417, 4.525, 15.609], [1.551, 4.55, 15.617], [-0.024, 0.137, 15.641], [-2.174, 2.349, 16.772], [0.76, 2.346, 16.782], [-0.656, 6.695, 16.778], [2.934, 4.525, 17.954], [-2.808, 4.532, 17.959], [-0.035, 4.524, 17.956], [2.154, 2.348, 19.132], [0.755, 6.703, 19.125], [-0.65, 2.344, 19.135], [-1.428, 4.527, 20.287], [1.535, 4.506, 20.29], [-0.017, 0.191, 20.288], [-2.236, 2.324, 21.429], [0.77, 2.34, 21.534], [-0.602, 6.726, 21.441]]}}, {"contact_face": "(131)", "contact_strains_percent": [5.4, -1.5], "area_angstrom2": 76.0, "formula": "Al16Ga20Sb36Si47Ti26", "electron_barrier_eV": 0.39, "hole_barrier_eV": 0.46, "interface_energy_J_per_m2": 1.27, "k_mesh": [4, 4, 1], "largest_force_eV_per_angstrom": 0.119, "relaxation_settled": true, "thickest_mixed_layer_angstrom": 0.3, "contact_atoms": 73, "contact_atoms_over_3.6_angstrom_from_the_semiconductors": 48, "structure_from_the_learned_potential": {"lattice_angstrom": [[-8.716, 0.0, 0.0], [-4.358, -8.716, 0.0], [-2.888, 1.138, 41.617]], "species": ["Si", "Si", "Si", "Ti", "Ti", "Si", "Si", "Si", "Ti", "Ti", "Si", "Si", "Si", "Si", "Ti", "Si", "Ti", "Si", "Si", "Si", "Si", "Si", "Ti", "Ti", "Ga", "Ga", "Ti", "Ga", "Ga", "Sb", "Sb", "Sb", "Sb", "Al", "Al", "Al", "Al", "Sb", "Sb", "Sb", "Sb", "Ga", "Ga", "Ga", "Ga", "Sb", "Sb", "Sb", "Sb", "Al", "Al", "Al", "Al", "Sb", "Sb", "Sb", "Sb", "Ga", "Ga", "Ga", "Ga", "Sb", "Sb", "Sb", "Sb", "Al", "Al", "Al", "Al", "Sb", "Sb", "Sb", "Sb", "Ga", "Ga", "Ga", "Ga", "Sb", "Sb", "Sb", "Sb", "Al", "Al", "Al", "Al", "Sb", "Sb", "Sb", "Sb", "Ga", "Ga", "Ga", "Ga", "Sb", "Sb", "Sb", "Sb", "Ti", "Ti", "Ti", "Si", "Si", "Si", "Si", "Ti", "Si", "Si", "Ti", "Si", "Si", "Si", "Ti", "Ti", "Si", "Si", "Ti", "Ti", "Si", "Si", "Si", "Si", "Si", "Si", "Ti", "Ti", "Si", "Si", "Si", "Si", "Ti", "Ti", "Si", "Si", "Si", "Si", "Ti", "Ti", "Si", "Si", "Si", "Si", "Ti", "Ti", "Si", "Si"], "cartesian_positions_angstrom": [[-8.694, -6.627, -18.369], [-6.512, -2.278, -18.363], [-5.766, -6.628, -18.318], [-11.598, -6.626, -18.285], [-9.422, -2.261, -18.284], [-3.569, -2.276, -18.274], [-2.135, -0.233, -17.744], [-4.312, -4.609, -17.74], [-5.064, -0.253, -17.735], [-7.224, -4.634, -17.71], [-10.098, -4.647, -17.643], [-7.928, -0.286, -17.641], [-2.259, -2.866, -16.161], [-4.52, -7.211, -16.121], [-7.242, -7.174, -16.105], [-7.838, -2.851, -16.086], [-5.017, -2.842, -16.09], [-10.091, -7.21, -16.049], [-6.585, -0.867, -15.61], [-3.661, -0.758, -15.582], [-8.764, -5.226, -15.586], [-5.718, -5.204, -15.546], [-2.847, -5.261, -15.393], [-0.681, -0.941, -15.388], [-11.872, -7.796, -14.1], [-9.157, -3.453, -13.922], [-2.835, -2.22, -13.774], [-5.052, -3.666, -13.622], [-8.041, -7.848, -13.599], [-2.632, -4.652, -12.484], [-1.407, -0.115, -12.459], [-10.283, -8.631, -12.175], [-7.105, -4.296, -12.165], [-6.583, -6.618, -10.907], [-2.173, -2.246, -10.88], [-6.533, -2.144, -10.728], [-10.863, -6.574, -10.626], [-4.424, -6.526, -9.261], [-4.316, -2.19, -9.254], [-8.745, -2.164, -9.242], [-8.655, -6.533, -9.179], [-8.696, -4.328, -7.679], [-4.358, -4.361, -7.696], [-4.357, -0.023, -7.681], [-0.026, 0.014, -7.698], [-2.179, -4.358, -6.152], [-6.537, -4.358, -6.152], [-6.537, 0.0, -6.152], [-2.179, 0.0, -6.152], [-10.896, -6.537, -4.608], [-6.537, -6.537, -4.608], [-6.537, -2.179, -4.608], [-2.179, -2.179, -4.608], [-8.716, -6.537, -3.064], [-4.358, -6.537, -3.064], [-4.358, -2.179, -3.064], [-8.716, -2.179, -3.064], [-8.716, -4.358, -1.532], [-4.358, -4.358, -1.532], [-4.358, 0.0, -1.532], [0.0, 0.0, -1.532], [-2.179, -4.358, 0.0], [-6.537, -4.358, 0.0], [-6.537, 0.0, 0.0], [-2.179, 0.0, 0.0], [-10.896, -6.537, 1.544], [-6.537, -6.537, 1.544], [-6.537, -2.179, 1.544], [-2.179, -2.179, 1.544], [-8.716, -6.537, 3.088], [-4.358, -6.537, 3.088], [-4.358, -2.179, 3.088], [-8.716, -2.179, 3.088], [-8.716, -4.358, 4.62], [-4.358, -4.358, 4.62], [-4.358, 0.0, 4.62], [0.0, 0.0, 4.62], [-2.179, -4.358, 6.152], [-6.537, -4.358, 6.152], [-6.537, 0.0, 6.152], [-2.179, 0.0, 6.152], [-10.888, -6.536, 7.69], [-6.539, -6.544, 7.705], [-6.551, -2.176, 7.661], [-2.195, -2.18, 7.689], [-8.712, -2.157, 9.22], [-4.394, -2.13, 9.218], [-4.342, -6.533, 9.235], [-8.724, -6.53, 9.283], [-4.778, -4.317, 10.7], [-8.992, -4.322, 10.773], [-12.646, -8.701, 10.773], [-8.427, -8.708, 10.839], [-2.656, -4.532, 12.234], [-1.694, -0.254, 12.31], [-6.928, -4.774, 12.422], [-6.106, -0.437, 12.512], [-9.126, -3.024, 13.398], [-7.813, -7.279, 14.212], [-5.685, -2.91, 14.204], [-2.923, -2.933, 14.311], [-5.014, -7.332, 14.334], [-10.641, -7.318, 14.377], [-9.303, -5.281, 14.744], [-3.51, -5.367, 14.84], [-7.611, -1.414, 14.893], [-4.15, -0.953, 14.918], [-1.448, -0.96, 14.945], [-6.224, -5.333, 14.973], [-7.293, -3.563, 16.328], [-9.427, -7.935, 16.416], [-12.242, -7.99, 16.441], [-10.122, -3.61, 16.459], [-6.479, -7.945, 16.555], [-4.271, -3.632, 16.552], [-5.758, -1.611, 16.998], [-7.927, -5.931, 17.02], [-2.889, -1.588, 17.061], [-4.985, -5.972, 17.084], [-10.807, -5.951, 17.09], [-8.692, -1.6, 17.176], [-2.864, -4.23, 18.745], [-5.048, -8.579, 18.78], [-7.939, -8.57, 18.791], [-5.767, -4.21, 18.75], [-8.631, -4.24, 18.776], [-10.808, -8.606, 18.769], [-7.218, -2.208, 19.301], [-9.399, -6.565, 19.309], [-3.567, -6.601, 19.334], [-1.397, -2.242, 19.348], [-4.295, -2.226, 19.364], [-6.478, -6.569, 19.355], [-7.214, -4.866, 21.01], [-5.049, -0.508, 21.011], [-7.926, -0.49, 21.044], [-10.111, -4.844, 21.029], [-4.291, -4.878, 21.051], [-2.105, -0.522, 21.071], [-2.873, -2.848, 21.601], [-5.05, -7.201, 21.591], [-7.925, -7.238, 21.61], [-5.748, -2.878, 21.61], [-8.63, -2.863, 21.625], [-10.816, -7.213, 21.618]]}, "structure_relaxed_in_r2scan": {"lattice_angstrom": [[-8.716, 0.0, 0.0], [-4.358, -8.716, 0.0], [-2.851, 1.138, 41.649]], "species": ["Si", "Si", "Si", "Ti", "Ti", "Si", "Si", "Si", "Ti", "Ti", "Si", "Si", "Si", "Si", "Ti", "Si", "Ti", "Si", "Si", "Si", "Si", "Si", "Ti", "Ti", "Ga", "Ga", "Ti", "Ga", "Ga", "Sb", "Sb", "Sb", "Sb", "Al", "Al", "Al", "Al", "Sb", "Sb", "Sb", "Sb", "Ga", "Ga", "Ga", "Ga", "Sb", "Sb", "Sb", "Sb", "Al", "Al", "Al", "Al", "Sb", "Sb", "Sb", "Sb", "Ga", "Ga", "Ga", "Ga", "Sb", "Sb", "Sb", "Sb", "Al", "Al", "Al", "Al", "Sb", "Sb", "Sb", "Sb", "Ga", "Ga", "Ga", "Ga", "Sb", "Sb", "Sb", "Sb", "Al", "Al", "Al", "Al", "Sb", "Sb", "Sb", "Sb", "Ga", "Ga", "Ga", "Ga", "Sb", "Sb", "Sb", "Sb", "Ti", "Ti", "Ti", "Si", "Si", "Si", "Si", "Ti", "Si", "Si", "Ti", "Si", "Si", "Si", "Ti", "Ti", "Si", "Si", "Ti", "Ti", "Si", "Si", "Si", "Si", "Si", "Si", "Ti", "Ti", "Si", "Si", "Si", "Si", "Ti", "Ti", "Si", "Si", "Si", "Si", "Ti", "Ti", "Si", "Si", "Si", "Si", "Ti", "Ti", "Si", "Si"], "cartesian_positions_angstrom": [[-8.711, -6.62, -18.404], [-6.54, -2.266, -18.392], [-5.766, -6.632, -18.327], [-11.598, -6.629, -18.282], [-9.433, -2.262, -18.278], [-3.596, -2.279, -18.297], [-2.164, -0.24, -17.79], [-4.337, -4.627, -17.757], [-5.065, -0.244, -17.763], [-7.226, -4.63, -17.73], [-10.092, -4.653, -17.646], [-7.928, -0.282, -17.647], [-2.26, -2.861, -16.182], [-4.536, -7.211, -16.101], [-7.256, -7.198, -16.121], [-7.804, -2.845, -16.102], [-5.04, -2.857, -16.109], [-10.031, -7.196, -16.046], [-6.538, -0.855, -15.604], [-3.687, -0.782, -15.605], [-8.691, -5.226, -15.567], [-5.744, -5.226, -15.533], [-2.843, -5.254, -15.398], [-0.66, -0.956, -15.383], [-11.799, -7.747, -14.158], [-9.13, -3.451, -13.925], [-2.848, -2.218, -13.813], [-5.047, -3.712, -13.654], [-8.103, -7.934, -13.61], [-2.551, -4.642, -12.48], [-1.437, -0.124, -12.46], [-10.354, -8.629, -12.158], [-7.079, -4.307, -12.17], [-6.568, -6.631, -10.911], [-2.181, -2.266, -10.878], [-6.543, -2.157, -10.713], [-10.85, -6.571, -10.595], [-4.423, -6.514, -9.248], [-4.322, -2.178, -9.236], [-8.758, -2.159, -9.226], [-8.633, -6.525, -9.165], [-8.692, -4.323, -7.673], [-4.36, -4.35, -7.688], [-4.354, -0.009, -7.675], [-0.028, 0.023, -7.692], [-2.179, -4.358, -6.152], [-6.537, -4.358, -6.152], [-6.537, 0.0, -6.152], [-2.179, 0.0, -6.152], [-10.896, -6.537, -4.608], [-6.537, -6.537, -4.608], [-6.537, -2.179, -4.608], [-2.179, -2.179, -4.608], [-8.716, -6.537, -3.064], [-4.358, -6.537, -3.064], [-4.358, -2.179, -3.064], [-8.716, -2.179, -3.064], [-8.716, -4.358, -1.532], [-4.358, -4.358, -1.532], [-4.358, 0.0, -1.532], [0.0, 0.0, -1.532], [-2.179, -4.358, 0.0], [-6.537, -4.358, 0.0], [-6.537, 0.0, 0.0], [-2.179, 0.0, 0.0], [-10.896, -6.537, 1.544], [-6.537, -6.537, 1.544], [-6.537, -2.179, 1.544], [-2.179, -2.179, 1.544], [-8.716, -6.537, 3.088], [-4.358, -6.537, 3.088], [-4.358, -2.179, 3.088], [-8.716, -2.179, 3.088], [-8.716, -4.358, 4.62], [-4.358, -4.358, 4.62], [-4.358, 0.0, 4.62], [0.0, 0.0, 4.62], [-2.179, -4.358, 6.152], [-6.537, -4.358, 6.152], [-6.537, 0.0, 6.152], [-2.179, 0.0, 6.152], [-10.906, -6.532, 7.705], [-6.557, -6.542, 7.715], [-6.526, -2.172, 7.668], [-2.17, -2.179, 7.7], [-8.679, -2.122, 9.214], [-4.367, -2.1, 9.231], [-4.368, -6.506, 9.244], [-8.742, -6.499, 9.303], [-4.774, -4.28, 10.724], [-9.02, -4.263, 10.777], [-12.619, -8.667, 10.783], [-8.407, -8.671, 10.856], [-2.656, -4.589, 12.237], [-1.679, -0.275, 12.288], [-6.972, -4.778, 12.444], [-6.088, -0.454, 12.503], [-9.238, -3.092, 13.48], [-7.775, -7.304, 14.197], [-5.696, -2.931, 14.199], [-2.982, -2.911, 14.287], [-4.998, -7.336, 14.313], [-10.698, -7.342, 14.358], [-9.319, -5.371, 14.772], [-3.469, -5.361, 14.876], [-7.649, -1.458, 14.925], [-4.191, -0.938, 14.871], [-1.459, -0.96, 14.956], [-6.203, -5.352, 14.938], [-7.301, -3.594, 16.318], [-9.424, -7.951, 16.422], [-12.254, -8.002, 16.436], [-10.137, -3.608, 16.426], [-6.49, -7.952, 16.547], [-4.273, -3.634, 16.547], [-5.764, -1.618, 16.984], [-7.917, -5.958, 17.03], [-2.905, -1.6, 17.06], [-4.988, -5.98, 17.086], [-10.782, -5.965, 17.093], [-8.691, -1.612, 17.19], [-2.85, -4.242, 18.758], [-5.058, -8.587, 18.795], [-7.921, -8.581, 18.793], [-5.761, -4.22, 18.762], [-8.64, -4.266, 18.798], [-10.812, -8.622, 18.765], [-7.223, -2.22, 19.31], [-9.405, -6.586, 19.323], [-3.558, -6.606, 19.336], [-1.385, -2.242, 19.358], [-4.292, -2.23, 19.367], [-6.476, -6.57, 19.362], [-7.198, -4.876, 21.032], [-5.025, -0.517, 21.03], [-7.923, -0.498, 21.043], [-10.102, -4.848, 21.037], [-4.282, -4.879, 21.056], [-2.097, -0.522, 21.085], [-2.863, -2.845, 21.605], [-5.036, -7.198, 21.603], [-7.918, -7.235, 21.612], [-5.742, -2.868, 21.616], [-8.614, -2.862, 21.64], [-10.802, -7.218, 21.627]]}}], "notes_on_the_results": {"notes": ["the search could add or remove atoms at the chemical potentials given, as if from a reservoir, and the interface energy includes what that gained; had the two crystals been their only source, with pure elements left over or the alloy's proportions shifted, the same cells would give 1.50 J/m², or less if those elements reacted in turn", "along (001) this ordered alloy is a stack of pure planes, and the search tried only three of each face's four endings, so which parent compound's layer meets the contact, and a surplus of up to a plane, may come from that limit or from only a slight preference"]}, "run_times": ["structure search with the learned potential PET-MAD, 3 runs (67 to 145 atoms): 418 to 769 s each on 16 vCPUs (AMD EPYC).", "r²SCAN relaxation in our DFT code, 3 runs (67 to 145 atoms): 39 to 252 s each on 16 vCPUs (AMD EPYC, Intel Xeon).", "r²SCAN single point in our DFT code (140 atoms): 783 s on 16 vCPUs (AMD EPYC).", "r²SCAN single point in our DFT code, 2 runs (67 to 145 atoms): 31 to 242 s each on 16 vCPUs (AMD EPYC)."]}